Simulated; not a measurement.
{"formula": "BaGe2", "space_group": "I4_1/amd", "property": "relaxed structure and ground state", "method": {"name": "revPBE+D3", "program": "dft", "in_general": "The crystal is relaxed with density functional theory in a plane-wave PAW code, using revPBE+D3, with spin. That is revPBE, a GGA functional, with the D3(BJ) correction for dispersion forces. DFT starts from a learned potential's guess (PET-MAD or PET-OMat) where that lies near the starting structure, and from the starting structure too where the guess goes far. A few collinear magnetic orders are tried wherever a moment survives, and the relaxation keeps the starting symmetry unless such an order lowers it. All this is at 0 K, for perfectly ordered crystals, without zero-point energy, spin–orbit coupling or a Hubbard U."}, "structure": {"origin_choice": 2, "cell": {"a": 4.729, "c": 14.652}, "sites": [["Ba", "4a", 0, 0.75, 0.125], ["Ge", "8e", 0, 0.25, 0.2911]], "relaxed_in": "revPBE+D3", "starting_structure": "a measured one from the Crystallography Open Database", "before_relaxation": {"space_group": "I4_1/amd", "origin_choice": 2, "cell": {"a": 4.769, "c": 14.737}, "sites": [["Ba", "4a", 0, 0.75, 0.125], ["Ge", "8e", 0, 0.25, 0.2918]]}}, "values": {"volume_Å3_per_atom": 27.3, "density_g_per_cm3": 5.73, "formation_energy_eV_per_atom": -0.554, "band_gap_eV": 0.0, "magnetic_order": "none"}, "measured": ["Measured at an unlisted temperature: a = 4.769 Å and c = 14.737 Å (Zeitschrift für Naturforschung B 35, 397, 1980; COD 7221343). That crystal was made under high pressure. The relaxed volume is 2.2% smaller. In the measured cell, the relaxed fractional coordinates put every atom within 0.01 Å of its measured place."], "notes_on_the_results": {"notes": ["Relaxed BaGe₂: space group I4_1/amd, 6 atoms in the primitive cell, 27.30 Å³ per atom, 5.73 g/cm³", "Neighbours: Ba has 12 Ge (4 at 3.39 and 8 at 3.56 Å). Ge has 3 Ge (1 at 2.46 and 2 at 2.65 Å) and 6 Ba (2 at 3.39 and 4 at 3.56 Å).", "Formation energy: −0.554 eV per atom, from bcc Ba (space group Im-3m) and Ge (space group Fd-3m).", "Magnetism: no moments survive from a start with parallel spins.", "Band gap (revPBE+D3): none, so it is a metal. The density of states at the Fermi level, averaged over about 0.1 eV, is 0.39 per eV per atom."]}, "run_times": {"this_calculation": ["revPBE+D3 single point, 4 runs (6 atoms): from 5 s (243 k-points, light settings) to 8 s (576 k-points) on 4 vCPUs (AMD EPYC), summing to 26 s.", "revPBE+D3 relaxation (6 atoms, 243 k-points, 5 steps): 10 s on 4 vCPUs (AMD EPYC).", "revPBE+D3 single point with band energies (6 atoms, 288 k-points, bands at 128 k-points): 10 s on 4 vCPUs (AMD EPYC).", "s-dftd3, D3 dispersion energies at several volumes (6 atoms): 1 s on 4 vCPUs (Intel Xeon).", "Together these used 3.1 vCPU-minutes."]}}